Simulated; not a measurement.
{"formula": "LaAuGe", "space_group": "P6_3/mmc", "property": "relaxed structure and formation energy", "method": {"name": "r²SCAN", "program": "our DFT code", "known_error": "On alloys and other crystals with few anions or none in our tests, it missed measured formation enthalpies by 0.05 eV per atom and volumes by 1.5% on average. Its competing phases and elements may have used any of our builds. Put on one zero, their energies agreed within 0.13 meV per atom in nine of ten, but about one magnetic run in fifty ended in another state."}, "notes": ["A learned potential took the relaxation's first steps, and DFT finished it. No distortion of lower symmetry was looked for, except any that an order of spins or orbitals brings, so the crystal may be unstable against one.", "The values with spin–orbit coupling rest on a further run, with no atom moved. All the others leave it out. In our tests on six compounds, our DFT code and VASP differed by 0.01 eV per atom on average in the coupling's effect on the formation energy.", "The hull is built from a list of measured and predicted phases of these elements, in the same method. Most of those were relaxed by a learned potential and then loosely by DFT, which in a few left the potential's cell as it was.", "In our tests the cohesive energies of 22 transition metals missed by 0.4 eV per atom on average, and a compound carries its elements' errors in proportion.", "The states at the Fermi level are averaged over about 0.1 eV.", "The formation energy is relative to double hcp La, fcc Au and diamond Ge."], "structure": {"cell": {"a": 4.476, "c": 8.304}, "sites": [["La", "2a", 0, 0, 0], ["Au", "2c", "1/3", "2/3", 0.25], ["Ge", "2d", "1/3", "2/3", 0.75]], "relaxed_in": "r²SCAN", "before_relaxation": {"source": "a calculated one from the Open Quantum Materials Database", "space_group": "P6_3/mmc", "cell": {"a": 4.517, "c": 8.228}, "sites": [["La", "2a", 0, 0, 0], ["Au", "2c", "1/3", "2/3", 0.25], ["Ge", "2d", "1/3", "2/3", 0.75]]}}, "values": {"formation_energy_eV_per_atom": -0.974, "energy_above_hull_meV_per_atom": 0, "cohesive_energy_eV_per_atom": 4.72, "band_gap_eV": 0.0, "states_at_fermi_level_per_eV_per_atom": 0.26, "unenhanced_sommerfeld_coefficient_mJ_per_K2_per_mol_of_atoms": 0.62, "density_g_per_cm3": 9.41, "volume_Å3_per_atom": 24.02, "magnetic_order": "none", "formation_energy_with_spin_orbit_eV_per_atom": -0.995, "band_gap_with_spin_orbit_eV": 0.0, "states_at_fermi_level_with_spin_orbit_per_eV_per_atom": 0.24, "dimensions_of_bonding": 3, "is_polar": false, "nearest_neighbours_Å": {"Au–Ge": 2.58, "La–Au": 3.32}, "neighbours": {"La": "6 Au at 3.32 Å and 6 Ge at 3.32 Å", "Au": "3 Ge at 2.58 Å and 6 La at 3.32 Å", "Ge": "3 Au at 2.58 Å and 6 La at 3.32 Å"}, "lowest_mixture_of_other_formulas": [{"formula": "La3Au2Ge4", "space_group": "C2/m", "share_of_atoms": 0.5, "formation_energy_eV_per_atom": -0.928, "structure_is_from": "Alexandria"}, {"formula": "La3Au4Ge2", "space_group": "C2/m", "share_of_atoms": 0.5, "formation_energy_eV_per_atom": -0.938, "structure_is_from": "Alexandria"}], "energy_above_that_mixture_meV_per_atom": -41}, "measured": ["Measured at an unlisted temperature, in space group P6_3mc: a = 4.462 Å and c = 8.161 Å (Schnelle et al., Journal of Physics Condensed Matter, 1997; COD 1510164). The relaxed volume is 2.4% larger. The relaxed crystal is more symmetric than the measured one: its cell's shape differs by strains of up to 0.9%, and its atoms are displaced by up to 0.12 Å.", "Measured on LaGeAu (P63mc): volume 23.45 Å³/atom (diffraction)."], "notes_on_the_results": {"notes": ["Another structure of this formula, a measured one (COD 1510164) in space group P6_3mc, lies 3 meV per atom below the crystal, which counts as a tie, and has nearly the same volume.", "The relaxed crystal is itself among the listed phases, one built by analogy.", "No lower state came from starting with parallel spins.", "It has no gap, as the valence and conduction bands overlap, by at least 0.54 eV.", "With spin–orbit coupling it has no gap, as the valence and conduction bands overlap by at least 0.46 eV. Without it there is none, as they overlap by at least 0.54 eV. The two overlaps come from different k-points, so a change in them needn't all be the coupling's."]}, "run_times": {"relaxation_and_ground_state": ["The learned potential PET-MAD, first guess at the structure, which DFT may not use (6 atoms): 10 s on 4 vCPUs (Intel Xeon).", "Our DFT code, r²SCAN single point, 5 runs (6 atoms): from 4 s (320 k-points, light settings) to 8 s (726 k-points) on 4 vCPUs (AMD EPYC), summing to 31 s.", "Our DFT code, r²SCAN relaxation (6 atoms, 405 k-points, 5 steps): 9 s on 4 vCPUs (AMD EPYC).", "Our DFT code, r²SCAN single point with band energies, 3 runs (6 atoms, 405 k-points): from 7 s (bands at 30 k-points) to 11 s (bands at 147 k-points) on 4 vCPUs (AMD EPYC), summing to 26 s.", "Our DFT code, r²SCAN single point with band energies (6 atoms, 405 k-points, bands at 417 k-points): 10 s on 16 vCPUs (AMD EPYC).", "Our DFT code, r²SCAN single point with density of states (6 atoms, 196 k-points, 1,568-point k-mesh for the density of states): 11 s on 4 vCPUs (AMD EPYC).", "Our DFT code, r²SCAN+SOC single point with density of states (6 atoms, 196 k-points, 1,568-point k-mesh for the density of states): 16 s on 16 vCPUs (AMD EPYC).", "Our DFT code, r²SCAN+SOC single point with band energies (6 atoms, 196 k-points, bands at 11 k-points): 17 s on 4 vCPUs (AMD EPYC).", "Together these used 14 vCPU-minutes."]}}